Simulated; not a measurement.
{"fragment": "Ti(C6H6)2", "formula": "TiC12H12", "covered_by": "Si*, 16 in the cell, or 8.8 a nm²", "abbreviations": {"C6H6": "benzene, C6H6"}, "face": "C54-TiSi₂(111)", "about": "Part of a network of reactions for the thermal atomic layer deposition of TiSi2 on itself. The slab was cut from the crystal at rev-vdW-DF2's lattice (a = 4.805, b = 8.267, c = 8.541 Å), and is 6.9 Å thick, with its lowest 42% of atoms held and Si outermost. In rev-vdW-DF2 it had the lowest surface energy of 26 endings of 9 low-index faces that aren't polar, each in its smallest cell, at chemical potentials midway between those of the film's equilibria with its two neighbouring solids. In rev-vdW-DF2's tests of this slab with Cl, CO and an adatom, a finer k-mesh than the energies' moved an energy of adsorption by up to 0.01 eV (1.1%), a wider cell (where the site was the same) by 0.006 eV (0.5%), and more held layers by 0.04 eV (3.5%), where the percentages are of those energies' mean size. The film is taken to be this form of the crystal, though it may grow in another, or be amorphous.", "method": "Plane-wave PAW DFT in our DFT code. rev-vdW-DF2 made the structures and vibrations, from starts that learned potentials proposed, and r²SCAN+rVV10, optB88-vdW and RPBE are single points on those structures. optB88-vdW is close kin to rev-vdW-DF2, so their agreement shows little. RPBE has no dispersion, so it binds large fragments too weakly, to the slab and to each other. A star marks what is adsorbed. Energies are electronic, with no zero-point energy unless they say so. PET-MAD ran with D3 dispersion. The slab is Ti32Si64, with its lowest 40 atoms held, in a cell of 1.82 nm² by 27.5 Å, with a dipole correction. Its k-mesh is 2×2 shifted for structures and 2×2 shifted for energies, which are extrapolated from a Gaussian smearing of 0.2 eV. Each energy had a search for lower electronic states. rev-vdW-DF2's also tested for a magnet, and the other methods have spin only where it found one. In a bond or a structure the slab's atoms are marked (s) and the layer's (l), and z is from the slab's highest atom under the layer alone. Atoms count as bonded within 1.22 times the sum of their covalent radii plus 0.1 Å, and hollows of different stacking aren't told apart. Wavenumbers are with the slab held still, so by the reduced mass the stretch of a bond to one of its atoms is too low, by up to about half where that atom is much the lighter. The layer is held still too, so the stretch of a heavy atom's bond to one of its light atoms can be several times too low. The layer serves as the surface. Its atoms stay near their places in the lowest arrangement found in which all touch the slab, and none of the slab's moves by over about 1.8 Å. Each energy is taken against that layer alone. Whatever the equation names is added to the whole layer. Whether such a layer would form, or last at a process's temperature, isn't tested here.", "the_layer_alone_in_rev-vdW-DF2": {"copies_by_their_bonds": {"Si to 2 Si and 1 Ti": 7, "Si to 4 Si and 2 Ti": 5, "Si to 2 Si and 2 Ti": 2, "Si to 3 Si and 2 Ti": 1, "Si to 1 Si and 1 Ti": 1}, "contacts_of_bonding_length_between_copies": {"Si–Si": 14}, "it_rebuilds_the_face": "It moves atoms of the slab by up to about 1.2 Å."}, "known_errors": ["Against 9 binding energies of H, O and small molecules on Ru, Rh and Ir, derived from measurements, the mean absolute error was 0.33 eV (29% of the mean size) in rev-vdW-DF2, 0.49 (43%) in r²SCAN+rVV10, 0.33 (29%) in optB88-vdW and 0.29 (25%) in RPBE. In rev-vdW-DF2, all of them were too strong. RPBE's error is mostly that of NH₃ and two alkanes, which it binds too weakly or not at all. In rev-vdW-DF2, 7 differences between them of over 0.2 eV (0.61 on average) were 25% off, and 100% had the right sign. So rev-vdW-DF2 missed our pass mark (0.2 eV and 25%, with differences under 50% off and 85% right in sign). Trends between faces are barely tested. No measured case had a halogen, a precursor or a large ligand, or was on Mo or a compound.", "In all 26 whole reactions that were checked against tabulated enthalpies (of metal halides, carbonyls and RuO₄), all four methods put the way from the gaseous precursor to the film too far uphill, by a mean 1.6 to 1.9 eV a molecule (47% to 57% of the mean size). Their spread doesn't show this error, and how it's shared among the steps is unknown.", "That check is of clean faces. Among spectators only two values were checked, water's binding among O on Ru and CO's barrier to burning among O on Rh (with 0.44 of a layer, against the measured 0.5), and the mean absolute error was 0.18 eV (20% of the mean size) in rev-vdW-DF2, 0.33 (37%) in r²SCAN+rVV10, 0.18 (21%) in optB88-vdW and 0.27 (30%) in RPBE. These are too few for a pass.", "A lower arrangement may exist. A fragment that is no step's reactant has seldom had such a start.", "Of 161 random states and tops on covered faces, a search twice as long from another seed found one lower by over 0.1 eV for 29 (18%), by 1.12 eV at most, and only a higher one for 25. It found one for 1 of the 2 that had none.", "In 14 random cases with no spin in the narrower cells, VASP's r²SCAN+rVV10 gave the saddles' heights over their two ends within 0.008 eV of this program's on average (1.0% of their mean size), and 0.04 eV at worst."], "search": "The learned potential PET-MAD relaxed 112 starts, and then 96 changes to the lowest. The starts brought the free molecule down onto the layer, and as that could bond its centre to the surface, 72 more were docked. Another learned potential relaxed the lowest again, with more starts. DFT relaxed 4 of the proposed structures.", "reaction": "Ti(C6H6)2(g) → Ti(C6H6)2*", "its_energy_eV": {"covered": {"r²SCAN+rVV10": -2.25, "optB88-vdW": -2.07, "RPBE": -0.53, "signs": "agree"}, "clean": {"rev-vdW-DF2": -1.06, "r²SCAN+rVV10": -1.16, "optB88-vdW": -1.16, "RPBE": 0.24}}, "rise_from_the_clean_face_eV": {"r²SCAN+rVV10": -1.09, "optB88-vdW": -0.91, "RPBE": -0.77, "signs": "agree"}, "in_rev-vdW-DF2": {"bonded": "Ti to 2 Si", "bonded_on_the_clean_face": "Ti to 1 Si", "bonds_to_the_slab_Å": {"Ti1–Si(l)": [2.74, 2.76]}, "own_bonds_Å": {"Ti1–C2": 2.39, "Ti1–C4": 2.32, "C2–C4": 1.42, "Ti1–C6": 2.38, "C4–C6": 1.42, "Ti1–C8": 2.39, "C6–C8": 1.41, "Ti1–C10": 2.33, "C8–C10": 1.41, "Ti1–C12": 2.38, "C2–C12": 1.4, "C10–C12": 1.43, "Ti1–C14": 2.36, "Ti1–C16": 2.38, "C14–C16": 1.42, "Ti1–C18": 2.41, "C16–C18": 1.4, "Ti1–C20": 2.4, "C18–C20": 1.41, "Ti1–C22": 2.4, "C20–C22": 1.42, "Ti1–C24": 2.38, "C14–C24": 1.42, "C22–C24": 1.4}, "bader_charge_e": 0.66, "bader_charges_e": {"Ti1": 1.36, "C2": -0.11, "C4": -0.14, "C6": -0.1, "C8": -0.09, "C10": -0.14, "C12": -0.13, "C14": -0.12, "C16": -0.1, "C18": -0.1, "C20": -0.14, "C22": -0.1, "C24": -0.1}, "work_function_eV": {"the_layer_alone": 4.85, "with_it": 3.44}, "wavenumbers_cm-1": "44 55 59 86 86 101 122 159 220 230 247 262 333 335 383 398 403 414 429 585 591 594 600 618 627 739 753 789 828 844 852 873 898 907 928 938 944 963 968 983 994 1001 1005 1006 1028 1114 1117 1128 1135 1139 1146 1309 1316 1375 1380 1420 1421 1429 1444 1461 1476 1495 1521 3035 3044 3079 3088 3089 3092 3101 3107 3112 3118 3124 3127", "structure_Å": "Ti1 0.00 0.00 3.74; C2 -1.47 -1.86 3.45; H3 -2.25 -2.00 2.71; C4 -1.77 -1.18 4.66; H5 -2.78 -0.82 4.87; C6 -0.77 -1.17 5.67; H7 -0.99 -0.74 6.64; C8 0.53 -1.64 5.40; H9 1.29 -1.56 6.17; C10 0.88 -2.12 4.12; H11 1.89 -2.47 3.90; C12 -0.18 -2.31 3.18; H13 0.03 -2.82 2.24; C14 0.74 1.22 5.62; H15 0.76 0.87 6.65; C16 -0.43 1.88 5.13; H17 -1.29 2.02 5.78; C18 -0.43 2.37 3.82; H19 -1.29 2.90 3.43; C20 0.71 2.18 3.00; H21 0.69 2.56 1.98; C22 1.86 1.50 3.48; H23 2.73 1.39 2.84; C24 1.87 1.03 4.80; H25 2.75 0.51 5.18; Si(l) 0.92 -0.40 1.20; Si(l) -1.56 0.58 1.54"}, "run_times": ["a search for a fragment's layers with the learned potential PET-MAD (136 atoms): 6,369 s on 16 vCPUs (AMD EPYC).", "anneals by molecular dynamics, and relaxations with a learned potential, and not DFT (112 atoms): 98 s on one shared H100.", "relaxations with a learned potential, and not DFT, 2 runs (112 to 137 atoms): 3 to 29 s each on one shared H100.", "rev-vdW-DF2 relaxation of a slab in our DFT code, 8 runs (112 to 137 atoms): 106 to 1,510 s each on 16 vCPUs (AMD EPYC, Intel Xeon).", "rev-vdW-DF2 single point on a slab in our DFT code, with a search for lower electronic states, 4 runs (112 to 137 atoms): 40 to 261 s each on 16 vCPUs (AMD EPYC).", "a search for a fragment's poses with the learned potential PET-MAD (137 atoms): 2,306 s on 16 vCPUs (Intel Xeon).", "r²SCAN+rVV10 single point on a slab in our DFT code, with a search for lower electronic states, 2 runs (112 to 137 atoms): 114 to 175 s each on 16 vCPUs (AMD EPYC).", "optB88-vdW single point on a slab in our DFT code, with a search for lower electronic states, 2 runs (112 to 137 atoms): 55 to 117 s each on 16 vCPUs (AMD EPYC, Intel Xeon).", "RPBE single point on a slab in our DFT code, with a search for lower electronic states, 2 runs (112 to 137 atoms): 42 to 83 s each on 16 vCPUs (AMD EPYC, Intel Xeon).", "rev-vdW-DF2 force constants of an adsorbate by finite differences in our DFT code, 5 runs (137 atoms): 834 to 1,808 s each on 16 vCPUs (AMD EPYC, Intel Xeon)."]}